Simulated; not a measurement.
{"formula": "Ca3Zn8Ga3", "space_group": "Immm", "property": "relaxed structure and formation energy", "method": {"name": "r²SCAN", "program": "dft", "known_error": "On alloys and other crystals with few anions or none in our tests, it missed measured formation enthalpies by 0.05 eV per atom and volumes by 1.5% on average. Its competing phases and elements may have used any of our builds. Put on one zero, their energies agreed within 0.13 meV per atom in nine of ten, but about one magnetic run in fifty ended in another state."}, "notes": ["A learned potential took the relaxation's first steps, and DFT finished it. No distortion of lower symmetry was looked for, except any that an order of spins or orbitals brings, so the crystal may be unstable against one.", "The hull is built from a list of measured and predicted phases of these elements, in the same method. Most of those were relaxed by a learned potential and then loosely by DFT, which in a few left the potential's cell as it was.", "The states at the Fermi level are averaged over about 0.1 eV.", "A label such as Ca1 counts that element's sites, in the structure's order.", "The formation energy is relative to fcc Ca, hcp Zn and α-Ga.", "Our list of phases has no other structure of this formula, so none was compared."], "values": {"formation_energy_eV_per_atom": -0.309, "energy_above_hull_meV_per_atom": 59, "cohesive_energy_eV_per_atom": 2.2, "band_gap_eV": 0.0, "states_at_fermi_level_per_eV_per_atom": 0.34, "unenhanced_sommerfeld_coefficient_mJ_per_K2_per_mol_of_atoms": 0.81, "density_g_per_cm3": 5.49, "volume_Å3_per_atom": 18.43, "magnetic_order": "none", "dimensions_of_bonding": 3, "is_polar": false, "nearest_neighbours_Å": {"Zn–Ga": 2.56, "Zn–Zn": 2.57, "Ca–Zn": 3.06}, "neighbours": {"Ca1": "12 Zn (4 at 3.15 and 8 at 3.29 Å) and 4 Ga at 3.44 Å", "Ca2": "12 Zn at 3.06 to 3.48 Å and 4 Ga (2 at 3.20 and 2 at 3.24 Å)", "Zn1": "3 Zn (2 at 2.57 and 1 at 2.64 Å), 3 Ga (1 at 2.71 and 2 at 2.73 Å) and 4 Ca (2 at 3.09, 1 at 3.15 and 1 at 3.44 Å) [1 more Zn at 3.41 Å]", "Zn2": "1 Ga at 2.56 Å, 4 Zn (2 at 2.57, 1 at 2.58 and 1 at 2.64 Å) and 5 Ca (2 at 3.06, 2 at 3.29 and 1 at 3.48 Å)", "Ga1": "4 Zn at 2.71 Å, 4 Ga at 2.97 Å and 4 Ca at 3.24 Å [cuboctahedron]", "Ga2": "6 Zn (2 at 2.56 and 4 at 2.73 Å), 2 Ga at 2.97 Å and 4 Ca (2 at 3.20 and 2 at 3.44 Å)"}, "shortest_distances_of_other_pairs_Å": {"Ca–Ca": 3.91}, "lowest_mixture_of_other_formulas": [{"formula": "CaZn5", "space_group": "P6/mmm", "share_of_atoms": 0.615, "formation_energy_eV_per_atom": -0.263, "structure_is_from": "the Materials Project"}, {"formula": "CaGa2", "space_group": "P6_3/mmc", "share_of_atoms": 0.321, "formation_energy_eV_per_atom": -0.601, "structure_is_from": "the Materials Project"}, {"formula": "Ca4Zn51", "space_group": "R-3", "share_of_atoms": 0.063, "formation_energy_eV_per_atom": -0.196, "structure_is_from": "the Materials Project"}], "energy_above_that_mixture_meV_per_atom": 59}, "structure": {"cell": {"a": 4.271, "b": 9.508, "c": 12.71}, "sites": [["Ca", "2a", 0, 0, 0], ["Ca", "4i", 0, 0, 0.3079], ["Zn", "8l", 0, 0.2781, 0.1342], ["Zn", "8l", 0, 0.3644, 0.3316], ["Ga", "2d", 0.5, 0, 0.5], ["Ga", "4h", 0, 0.2169, 0.5]], "relaxed_in": "r²SCAN", "before_relaxation": {"source": "a calculated one from the Alexandria database", "space_group": "Immm", "cell": {"a": 4.324, "b": 9.701, "c": 12.79}, "sites": [["Ca", "2a", 0, 0, 0], ["Ca", "4i", 0, 0, 0.3093], ["Zn", "8l", 0, 0.2782, 0.1356], ["Zn", "8l", 0, 0.3661, 0.3329], ["Ga", "2d", 0.5, 0, 0.5], ["Ga", "4h", 0, 0.2161, 0.5]]}}, "notes_on_the_results": {"notes": ["No lower state came from starting with parallel spins."]}, "run_times": {"relaxation_and_ground_state": ["The learned potential PET-MAD, first guess at the structure, which DFT may not use (14 atoms): 13 s on 4 vCPUs (AMD EPYC).", "r²SCAN single point, 2 runs (14 atoms): 14 s (135 k-points, light settings) and 19 s (40 k-points, spin-polarised) on 4 vCPUs (AMD EPYC).", "r²SCAN single point, 3 runs (14 atoms): from 9 s to 13 s (both of those: 135 k-points, spin-polarised, light settings) on 16 vCPUs (AMD EPYC), summing to 33 s.", "r²SCAN relaxation, 2 runs (14 atoms): 12 s (144 k-points, 5 steps) and 18 s (400 k-points, 4 steps) on 16 vCPUs (AMD EPYC).", "r²SCAN single point with band energies (14 atoms, 160 k-points, bands at 166 k-points): 16 s on 16 vCPUs (AMD EPYC).", "Together these used 24 vCPU-minutes."]}}